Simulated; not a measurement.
{"formula": "KCuGaF6", "space_group": "P2_1/c", "property": "lattice thermal conductivity", "of": {"temperature_K": 300}, "method": {"name": "the phonons' Boltzmann equation with three-phonon, four-phonon and isotope scattering but none by spins, and wave-like tunnelling between branches, on forces from r²SCAN", "program": "The DFT code, phono3py 4.13 and FourPhonon 1.3, with our own scripts for the force constants", "known_error": "In our test of r²SCAN near 300 K on 7 crystals with such strongly damped phonons, it was typically a factor of 1.4 from the measured value, and mostly too low. None of those was a metal or a magnet, or held hydrogen."}, "notes": ["The conductivity is a mean over directions, for the perfect lattice as it is at 0 K, whether or not that survives to this temperature.", "The force constants were fitted to the forces in 70 randomly displaced supercells, with Born charges found by perturbation theory with PBEsol+U, on the crystal as relaxed in that, with a U of 7 eV on Cu.", "The forces are those of the antiferromagnetic state that was calculated, at 0 K. Heat that the spins carry is left out, and so is their scattering of phonons. That scattering would lower the lattice's part, above all where the spins are disordered. In our test at 300 K, MnF₂, MnO and MnTe, and NiO and Fe₂O₃ with a U, came out at 0.7 to 1.4 times their measured conductivities, but Cr₂O₃ at 3.4 times.", "The strongest bonds set the cubic forces' share, which says little of a loosely held atom.", "The carriers' medians are weighted by the heat that each mode carries, and that of the free path needn't be the product of the other two. These medians follow whichever modes still carry the heat, so more scattering can raise them.", "Branches are counted from the lowest at each wavevector.", "The phonons' mesh has 125 wavevectors, and a listed mode's share of the heat is that of all its equivalent wavevectors together. The modes nearest Γ also stand for the longer waves that the mesh misses, so their shares, and those of the lowest frequencies, depend on the mesh. The four-phonon rates are sampled at random, so the lifetime and share of a mode that is scattered mostly that way can be far off.", "Tunnelling between branches is in the conductivity, and is left out of the shares of the heat and of the medians.", "An element's sites are numbered in the order in which the structure lists them.", "The heat capacity and the diffusivity too are the vibrations' alone.", "Wavevectors q are in the reciprocal axes of the conventional cell.", "The remaining notes are on the crystal's structure and ground state.", "r²SCAN can choose the wrong magnetic order, or give one to a crystal that really has none."], "caution": "Some of these results are doubtful; see the notes after them.", "values": {"conductivity_W_per_m_K": 1.1, "conductivity_by_axis_W_per_m_K": {"a": 1.3, "b": 1.0, "c": 1.0}, "principal_conductivities_W_per_m_K": [1.0, 1.0, 1.4], "isotopically_pure_conductivity_W_per_m_K": 1.1, "conductivity_in_100_nm_grains_W_per_m_K": 1.1, "conductivity_by_axis_within_one_100_nm_grain_W_per_m_K": {"a": 1.3, "b": 0.97, "c": 0.99}, "frequency_below_which_heat_is_carried_in_100_nm_grains_cm-1": {"50%": 56, "90%": 440}, "percent_of_heat_by_the_lowest_three_branches_in_100_nm_grains": 51, "lattice_thermal_diffusivity_mm2_per_s": 0.43, "isochoric_heat_capacity_MJ_per_m3_K": 2.64, "heat_carriers": {"median_free_path_nm": 3.0, "median_speed_km_per_s": 2.1, "median_lifetime_ps": 1.4, "percent_of_heat_capacity_that_carries_half_the_heat": 0.97}, "frequency_below_which_heat_is_carried_cm-1": {"50%": 52, "90%": 422}, "percent_of_heat_by_frequency_cm-1": {"0 to 100": 66, "100 to 200": 10, "200 to 300": 8, "300 to 400": 5, "400 to 500": 5, "500 to 600": 6}, "percent_of_heat_by_branch": {"1": 12, "2": 27, "3": 16, "4": 4, "5": 2, "6": 1, "7 to 108": 39}, "modes_that_carry_the_most_heat": [{"branch": 2, "at": "q = (0, 1/5, 0)", "equivalent_wavevectors": 2, "frequency_cm-1": 18, "speed_km_per_s": 2.7, "lifetime_ps": 21, "percent_of_heat": 5.2}, {"branch": 2, "at": "q = (0, 0, 1/5)", "equivalent_wavevectors": 2, "frequency_cm-1": 26, "speed_km_per_s": 2.6, "lifetime_ps": 10, "percent_of_heat": 4.0}, {"branch": 3, "at": "q = (0, 0, 1/5)", "equivalent_wavevectors": 2, "frequency_cm-1": 46, "speed_km_per_s": 4.3, "lifetime_ps": 3.5, "percent_of_heat": 3.9}, {"branch": 3, "at": "q = (1/5, 0, 0)", "equivalent_wavevectors": 2, "frequency_cm-1": 46, "speed_km_per_s": 4.1, "lifetime_ps": 3.8, "percent_of_heat": 3.4}, {"branch": 3, "at": "q = (0, 1/5, 0)", "equivalent_wavevectors": 2, "frequency_cm-1": 30, "speed_km_per_s": 4.2, "lifetime_ps": 4.5, "percent_of_heat": 2.8}, {"branch": 2, "at": "q = (0, 1/5, 1/5)", "equivalent_wavevectors": 4, "frequency_cm-1": 32, "speed_km_per_s": 2.5, "lifetime_ps": 4.7, "percent_of_heat": 2.8}, {"branch": 2, "at": "q = (1/5, 0, −1/5)", "equivalent_wavevectors": 2, "frequency_cm-1": 38, "speed_km_per_s": 2.7, "lifetime_ps": 5.2, "percent_of_heat": 1.9}, {"branch": 2, "at": "q = (1/5, 1/5, 1/5)", "equivalent_wavevectors": 4, "frequency_cm-1": 44, "speed_km_per_s": 2.5, "lifetime_ps": 3.8, "percent_of_heat": 1.8}], "heat_capacity_weighted_anharmonic_linewidth_percent_of_frequency": 6.9, "cubic_forces_at_classical_thermal_displacements_percent_of_harmonic": 20, "four_phonon_percent_of_heat_carrying_phonons_scattering": 19, "tunnelling_percent_of_conductivity": 56}, "structure": {"cell": {"a": 7.294, "b": 9.879, "c": 6.697, "beta": 93.62}, "sites": [["K", "4e", 0.2406, 0.1147, 0.5004], ["Cu", "4e", 0.255, 0.7343, 0.8211], ["Ga", "2a", 0, 0, 0], ["Ga", "2b", 0.5, 0, 0], ["F", "4e", 0.0253, 0.1642, 0.1323], ["F", "4e", 0.0751, 0.5897, 0.7417], ["F", "4e", 0.2457, 0.0188, 0.9148], ["F", "4e", 0.2449, 0.6657, 0.0817], ["F", "4e", 0.445, 0.5566, 0.7533], ["F", "4e", 0.4918, 0.6819, 0.4064]], "relaxed_in": "r²SCAN", "starting_structure": "a measured one from the Crystallography Open Database"}, "ground_state": {"method": "r²SCAN", "program": "dft", "energy_above_hull_meV_per_atom": 0, "magnetic_order": "antiferromagnetic"}, "notes_on_the_results": {"notes": ["The direction of the lowest principal value lies 16° from c.", "The conductivity would be 12% higher without four-phonon scattering, and unchanged in the relaxation-time approximation.", "Our own correction for the longest sound waves, which phono3py's mesh samples poorly, gives 7% of the conductivity.", "The grains' walls are taken to scatter every phonon. The conductivity in grains includes 0.63 W/(m K) of tunnelling, which was calculated again with the walls' scattering added to the modes' widths. The values by axis within one grain include tunnelling.", "Tunnelling isn't calculated again for the mean values without four-phonon scattering and with one isotope of each element, but is held at 0.62 W/(m K).", "By the fitted force constants, the lowest optical mode at Γ is 51 cm⁻¹, moving the atoms mostly along a, with 37% of its kinetic energy on F (11% on F5), 33% on Ga (19% on Ga2 and 14% on Ga1) and 22% on K; and the lowest mode of the waves that double the cell, at q = (0, 1/2, 0), is 37 cm⁻¹, moving the atoms mostly along a, with 39% of its kinetic energy on F, 27% on Ga (14% on Ga2 and 13% on Ga1), 19% on K and 16% on Cu. Under 40 cm⁻¹ the fit can be off by tens of cm⁻¹, and can hide a weak instability. A mode can be low because its atoms are heavy, so these shares needn't show which atom is held most loosely.", "At 300 K its phonons are strongly damped. Heat then also shifts their frequencies, which is left out, and can change the value by a third or more.", "A separate calculation of its harmonic spectrum, by frozen waves, found no imaginary mode at its own wavevectors.", "The remaining notes are on the crystal's structure and ground state.", "Without a U, the gap in r²SCAN of a compound with moments on an open d shell can be several times too narrow."]}, "run_times": {"this_property": ["Drawing of randomly displaced supercells: 4 s on 4 vCPUs (AMD EPYC).", "r²SCAN single point, 74 runs (spin-polarised): from 43 s (108 atoms, 4 k-points) to 5.2 min (180 atoms, 12 k-points) on 16 vCPUs, summing to 2.4 h.", "PBEsol+U single point, 2 runs (36 atoms, 24 k-points, spin-polarised): 68 to 75 s each on 4 vCPUs (Intel Xeon).", "PBEsol+U single point (36 atoms, 90 k-points, spin-polarised): 87 s on 16 vCPUs (Intel Xeon).", "PBEsol+U search for the lowest filling of the orbitals (36 atoms, 6 k-points, spin-polarised, light settings): 3.5 min on 4 vCPUs (Intel Xeon).", "PBEsol+U relaxation (36 atoms, 24 k-points, spin-polarised, 8 steps): 1.7 min on 16 vCPUs (Intel Xeon).", "PBEsol+U single point with band energies, 3 runs (36 atoms, 90 k-points, spin-polarised): from 92 s (bands at 31 k-points) to 3.0 min (bands at 65 k-points) on 16 vCPUs (Intel Xeon), summing to 6.2 min.", "PBEsol+U DFPT permittivity and Born charges with their ground state (36 atoms, 24 k-points, further k-points of its own for the field's response, spin-polarised): 1.9 min on 16 vCPUs (Intel Xeon).", "phono3py and FourPhonon, phonon Boltzmann transport with three-phonon scattering and randomly sampled four-phonon processes, after a fit of force constants to given forces (36 atoms, 125 three-phonon q-points): 11 min on 16 vCPUs (AMD EPYC).", "Together these used 45 vCPU-hours."]}}